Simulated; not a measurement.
{"formula": "C8H11N5", "space_group": "P-1", "property": "relaxed structure and formation energy", "method": {"name": "r²SCAN+rVV10", "program": "dft", "known_error": "On molecular and organic crystals with hydrogen in our tests, none with a Hubbard U, it put 14 formation energies 0.1 eV per atom below their measured enthalpies, and made volumes 5% too small, on average. Its competing phases and elements may have used any of our builds. Put on one zero, their energies agreed within 0.13 meV per atom in nine of ten, but about one magnetic run in fifty ended in another state."}, "notes": ["The hull is built from a list of measured and predicted phases of these elements, in the same method. Most of those were relaxed by a learned potential and then loosely by DFT, which in a few left the potential's cell as it was.", "The formation energy leaves out zero-point energy, which matters with so much hydrogen.", "The cohesive energy is relative to free atoms, and not to free molecules.", "An organic compound can lie far above the hull and still keep, since its bonds change only over high barriers.", "The groups are judged by their atoms' distances, and leave out bonds to metals.", "A label such as C1 counts that element's sites, in the structure's order.", "The formation energy is relative to graphite, H₂ molecules and N₂ molecules.", "Our list of phases has no other structure of this formula, so none was compared.", "r²SCAN makes azides too stable beside N₂. In our tests without dispersion, 11 metal azides all came out below their measured formation enthalpies (Gray and Waddington, 1956, Proc. R. Soc. Lond. A 235, 106), by 0.5 to 1.1 eV for each N₃ group. So an azide can seem stable though the real one would release energy by giving off N₂.", "In a crystal of molecules, the gap in r²SCAN+rVV10 was typically 35 to 45% narrower than by G₀W₀ in our tests."], "values": {"formation_energy_eV_per_atom": 0.104, "energy_above_hull_meV_per_atom": 334, "cohesive_energy_eV_per_atom": 4.54, "band_gap_eV": 3.39, "gap_is_direct": false, "least_direct_gap_eV": 3.4, "density_g_per_cm3": 1.36, "volume_Å3_per_atom": 9.04, "magnetic_order": "none", "covalent_groups_of_non_metals_per_formula_unit": {"C8H11N2": 1, "N3": 1}, "dimensions_of_bonding": 0, "is_polar": false, "nearest_neighbours_Å": {"C–H": 1.08, "N–N": 1.18, "C–C": 1.21, "C–N": 1.33}, "neighbours": {"C1": "3 H (2 at 1.09 and 1 at 1.10 Å) and 1 C at 1.44 Å", "C2 and C3": "2 C (1 at 1.21 and 1 at 1.44 Å) (178 to 179° apart)", "C4": "2 H at 1.10 Å (109° apart), 1 C at 1.44 Å and 1 N at 1.47 Å (C–C–N 112°)", "C5": "1 H at 1.09 Å and 2 N at 1.33 Å (N–C–N 108°)", "C6 and C7": "1 H at 1.08 Å, 1 C at 1.36 Å and 1 N at 1.37 to 1.38 Å (C–C–N 107°)", "C8": "3 H at 1.09 Å and 1 N at 1.45 Å", "H1, H2, H3, H4, H5, H6, H7, H8, H9, H10 and H11": "1 C at 1.08 to 1.10 Å", "N1 and N4": "3 C at 1.33 to 1.47 Å", "N2 and N5": "1 N at 1.18 Å", "N3": "2 N at 1.18 Å (179° apart)"}, "lowest_mixture_of_other_formulas": [{"formula": "NH3", "space_group": "P2_13", "share_of_atoms": 0.5, "formation_energy_eV_per_atom": -0.365, "structure_is_from": "the Materials Project"}, {"formula": "C", "share_of_atoms": 0.292}, {"formula": "C3H6N6", "space_group": "P2_1/c", "share_of_atoms": 0.208, "formation_energy_eV_per_atom": -0.23}], "energy_above_that_mixture_meV_per_atom": 334}, "measured": ["Measured at 173 K: a = 7.195 Å, b = 8.238 Å, c = 8.447 Å, α = 68.77°, β = 89.25° and γ = 80.31° (Inorganic Chemistry, 2008; COD 4305475). The relaxed volume is 5.5% smaller. In the measured cell, the relaxed fractional coordinates put every atom but H within 0.12 Å of its measured place, and every H within 0.22 Å. A measured place of H is often rough, above all where it was found with X-rays, which hardly see H and put it too near the atom that it is bonded to.", "Measured: volume 9.57 Å³/atom (173 K, diffraction)."], "structure": {"cell": {"a": 6.808, "b": 8.195, "c": 8.423, "alpha": 69.37, "beta": 88.05, "gamma": 80.8}, "sites": [["C", "2i", 0.1161, 0.1871, 0.5108], ["C", "2i", 0.1226, 0.3594, 0.3845], ["C", "2i", 0.1278, 0.5049, 0.2822], ["C", "2i", 0.1382, 0.6796, 0.1618], ["C", "2i", 0.2549, 0.5331, 0.9528], ["C", "2i", 0.2841, 0.8155, 0.8757], ["C", "2i", 0.3485, 0.759, 0.7461], ["C", "2i", 0.377, 0.4692, 0.6984], ["H", "2i", 0.035, 0.8267, 0.4431], ["H", "2i", -0.0094, 0.7601, 0.1282], ["H", "2i", 0.167, 0.084, 0.4575], ["H", "2i", 0.2171, 0.1642, 0.6174], ["H", "2i", 0.2302, 0.7478, 0.2139], ["H", "2i", 0.2289, 0.3999, 0.0251], ["H", "2i", 0.2618, 0.5005, 0.6008], ["H", "2i", 0.2787, 0.9406, 0.8931], ["H", "2i", 0.3854, 0.3323, 0.7824], ["H", "2i", 0.4059, 0.8268, 0.6235], ["H", "2i", 0.5196, 0.4912, 0.6397], ["N", "2i", 0.227, 0.6729, 1.0021], ["N", "2i", 0.2565, 0.1237, 0.0629], ["N", "2i", 0.3233, 0.0176, 0.1921], ["N", "2i", 0.3294, 0.5834, 0.7976], ["N", "2i", 0.3901, 0.91, 0.3205]], "relaxed_in": "r²SCAN+rVV10", "before_relaxation": {"source": "a measured one from the Crystallography Open Database", "space_group": "P-1", "cell": {"a": 7.195, "b": 8.238, "c": 8.447, "alpha": 68.77, "beta": 89.25, "gamma": 80.31}, "sites": [["C", "2i", 0.1118, 0.1971, 0.4995], ["C", "2i", 0.1199, 0.3726, 0.3747], ["C", "2i", 0.1276, 0.5161, 0.2749], ["C", "2i", 0.1403, 0.691, 0.152], ["C", "2i", 0.2548, 0.5411, 0.95], ["C", "2i", 0.2947, 0.8178, 0.8745], ["C", "2i", 0.3567, 0.7602, 0.75], ["C", "2i", 0.3754, 0.4723, 0.7016], ["H", "2i", 0.013, 0.813, 0.455], ["H", "2i", 0.016, 0.763, 0.1159], ["H", "2i", 0.153, 0.109, 0.45], ["H", "2i", 0.199, 0.164, 0.598], ["H", "2i", 0.217, 0.751, 0.2], ["H", "2i", 0.224, 0.429, 0.0135], ["H", "2i", 0.279, 0.506, 0.611], ["H", "2i", 0.292, 0.926, 0.89], ["H", "2i", 0.377, 0.354, 0.777], ["H", "2i", 0.411, 0.815, 0.646], ["H", "2i", 0.496, 0.486, 0.656], ["N", "2i", 0.2313, 0.6797, 0.9982], ["N", "2i", 0.2489, 0.1282, 0.0726], ["N", "2i", 0.32, 0.02, 0.1975], ["N", "2i", 0.331, 0.5871, 0.7994], ["N", "2i", 0.394, 0.9081, 0.3234]]}}, "notes_on_the_results": {"notes": ["DFT reaches this structure both by itself and after a learned potential has taken the relaxation's first steps. No distortion of lower symmetry was looked for, except any that an order of spins or orbitals brings, so the crystal may be unstable against one.", "Its volume ends 6% smaller than in the measured structure from which it began. The calculation leaves out thermal and zero-point expansion.", "The strongest bonds, judged by their lengths, form separate C₈H₁₁N₂ and N₃ groups, and the shortest contact between those is H–N at 2.15 Å. Between atoms other than H it is C–N at 3.14 Å.", "No moments survive from a start with parallel spins.", "The band gap is indirect, from a point near k = (0.08, 0.31, −0.35) to a point near k = (−0.15, 0.1, 0.17). The least direct gap lies at a point near k = (0.07, 0.31, −0.37). Here k is in the reciprocal axes of the conventional cell."]}, "run_times": {"relaxation_and_ground_state": ["The learned potential PET-MAD, first guess at the structure, which DFT may not use (48 atoms): 32 s on 4 vCPUs (AMD EPYC).", "r²SCAN+rVV10 single point, 2 runs (48 atoms, 24 k-points, spin-polarised): 11 to 12 s each on 16 vCPUs (AMD EPYC).", "r²SCAN+rVV10 relaxation, 5 runs (48 atoms): from 8 s (24 k-points, 2 steps) to 27 s (24 k-points, 13 steps) on 16 vCPUs (AMD EPYC), summing to 96 s.", "r²SCAN+rVV10 single point with band energies, 2 runs (48 atoms, 24 k-points): 15 s (bands at 47 k-points) and 19 s (bands at 108 k-points) on 16 vCPUs (AMD EPYC).", "Together these used 43 vCPU-minutes."]}}